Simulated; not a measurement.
{"formula": "CaLa2RuO6", "space_group": "P2_1/c", "property": "Bader charges", "method": {"name": "r²SCAN, with Bader's analysis of the density", "program": "our DFT code", "known_error": "In our tests on over 100 crystals, our DFT code's and VASP's mean charges of an element differed by 0.01 e in the median, and by about 0.3 e at most, in perchlorates, where our DFT code's match a calculation with all the electrons."}, "notes": ["A Bader charge is not an oxidation state: in a salt it's usually smaller, and in an alloy it also counts how the atoms share the space.", "Our own script averages the atoms' charges, and gives any maximum of the density on a bond between two like atoms of a non-metal or metalloid to those atoms.", "The remaining notes are on the crystal's structure and ground state.", "r²SCAN can choose the wrong magnetic order, or give one to a crystal that really has none."], "caution": "The crystal's structure or ground state is in some doubt; see the notes after the results.", "values": {"mean_charges_e": {"Ca": 1.53, "La": 2.14, "Ru": 1.83, "O": -1.27}, "mean_basin_volumes_Å3": {"Ca": 10.7, "La": 18.3, "Ru": 10.6, "O": 13.2}}, "structure": {"cell": {"a": 5.694, "b": 5.899, "c": 9.863, "beta": 124.31}, "sites": [["Ca", "2a", 0, 0, 0], ["La", "4e", 0.2669, 0.0605, 0.7516], ["Ru", "2d", 0.5, 0, 0.5], ["O", "4e", 0.1579, 0.0364, 0.2677], ["O", "4e", 0.2638, 0.6811, 0.0503], ["O", "4e", 0.3821, 0.2137, 0.0628]], "relaxed_in": "r²SCAN", "starting_structure": "a calculated one from the Alexandria database"}, "ground_state": {"method": "r²SCAN", "program": "our DFT code", "energy_above_hull_meV_per_atom": 8, "magnetic_order": "ferromagnetic"}, "notes_on_the_results": {"notes": ["The remaining notes are on the crystal's structure and ground state.", "Without a U, the gap in r²SCAN of a compound with moments on an open d shell can be several times too narrow.", "The ground state leaves out spin–orbit coupling, which is strong on Ru, and can change or remove the moments, and with them the order and any gap."]}, "run_times": {"this_property": ["Our DFT code, r²SCAN single point with Bader charges (20 atoms, 160 k-points, spin-polarised): 57 s on 16 vCPUs (AMD EPYC)."]}}